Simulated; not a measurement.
{"formula": "C12H14N6Ni", "space_group": "P-1", "property": "effective masses", "method": {"name": "r²SCAN+rVV10 without spin–orbit coupling or phonons, as the bare bands' conductivity masses, averaged over each edge's carriers at 300 K", "program": "The DFT code and BoltzTraP2 26.3.1"}, "notes": ["A carrier's mass is the harmonic mean over directions.", "The distance to the next band is the least at one k-point, among the states within 0.1 eV of the edge.", "Values are capped at 50 mₑ. A heavier mass is only rough, and the interpolation's noise can make it far too light.", "Coordinates of k are in the reciprocal axes of the conventional cell.", "The remaining notes are on the crystal's structure and ground state.", "In a crystal of molecules, the gap in r²SCAN+rVV10 was typically 35 to 45% narrower than by G₀W₀ in our tests."], "caution": "Some of these results are doubtful; see the notes after them.", "structure": {"cell": {"a": 6.146, "b": 7.123, "c": 7.822, "alpha": 72.66, "beta": 89.58, "gamma": 79.39}, "sites": [["Ni", "1a", 0, 0, 0], ["C", "2i", 0.0644, 0.3805, 0.1758], ["C", "2i", 0.1366, 0.4848, 0.8612], ["C", "2i", 0.1328, 0.2539, 0.3646], ["C", "2i", 0.1919, 0.83, 0.1841], ["C", "2i", 0.201, 0.3654, 0.0352], ["C", "2i", 0.2067, 0.9673, 0.8372], ["N", "2i", 0.308, 0.72, 0.3031], ["N", "2i", 0.3351, 0.9446, 0.7316], ["N", "2i", 0.3493, 0.2893, 0.4216], ["H", "2i", 0.01, 0.2867, 0.4581], ["H", "2i", 0.1555, 0.0943, 0.3785], ["H", "2i", 0.2445, 0.4713, 0.7532], ["H", "2i", 0.3581, 0.2607, 0.0608], ["H", "2i", 0.3493, 0.4411, 0.3916], ["H", "2i", 0.3835, 0.2197, 0.5562], ["H", "2i", 0.4769, 0.2224, 0.3581]], "relaxed_in": "r²SCAN+rVV10", "starting_structure": "a measured one from the Crystallography Open Database"}, "values": {"electron_mass_mₑ": 2.0, "electron_masses_by_direction_mₑ": {"at 5° from b": 1.4, "at 18° from the normal to the ab plane": 1.8, "at 18° from a": 4.4}, "electron_density_of_states_mass_mₑ": 2.0, "effective_density_of_conduction_states_at_300_K_per_cm3": 7.3e+19, "conduction_bottom_at": "zone-boundary point k = (0.5, 0, −0.5)", "distance_to_the_next_conduction_band_eV": 0.39, "hole_mass_mₑ": 4.7, "hole_masses_by_direction_mₑ": {"along b": 1.7, "at 2° from the normal to the bc plane": 24, "normal to the ab plane": "over 50"}, "hole_density_of_states_mass_mₑ": 8.2, "effective_density_of_valence_states_at_300_K_per_cm3": 5.9e+20, "valence_top_at": "zone-boundary point k = (0.5, 0, −0.5)", "distance_to_the_next_valence_band_eV": 0.67}, "ground_state": {"method": "r²SCAN+rVV10", "program": "dft", "energy_above_hull_meV_per_atom": 193, "magnetic_order": "none"}, "notes_on_the_results": {"notes": ["Holes, whose edge lies at the zone-boundary point k = (0.5, 0, −0.5): 1.69 mₑ along b, 24.2 at 2° from the normal to the bc plane and 160 normal to the ab plane, with a harmonic mean of 4.69. Their density-of-states mass, with all bands and valleys, is 8.22 mₑ. At the edge's own wavevector, the next band lies 0.79 eV lower. Among the states within 0.1 eV of the edge, that vertical distance falls to about 0.67 eV.", "The remaining notes are on the crystal's structure and ground state.", "Its volume ends 5% smaller than in the measured structure from which it began. The calculation leaves out thermal and zero-point expansion."], "on_the_method": {"known_error": "We have no test on crystals of molecules or on bands as narrow as its holes', whose masses depend strongly on the functional, and whose real carriers often hop as small polarons."}}, "run_times": {"this_property": ["r²SCAN+rVV10 single point with band energies, 5 runs (33 atoms, 36 k-points): from 9 s (bands at 133 k-points) to 21 s (bands at 320 k-points) on 16 vCPUs (AMD EPYC), summing to 73 s.", "BoltzTraP2, band interpolation and Boltzmann transport (33 atoms, 3 bands, 472 irreducible k-points): 6 s on 4 vCPUs (AMD EPYC).", "Together these used 20 vCPU-minutes."]}}